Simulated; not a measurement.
{"formula": "KPuO2(CO3)", "space_group": "P6_3/mmc", "property": "effective masses", "method": {"name": "r²SCAN without spin–orbit coupling or phonons, as the bare bands' conductivity masses, averaged over each edge's carriers at 300 K", "program": "The DFT code and BoltzTraP2 26.3.1"}, "notes": ["A carrier's mass is the harmonic mean over directions.", "The distance to the next band is the least at one k-point, among the states within 0.1 eV of the edge.", "The masses are averaged over magnetic domains.", "The moments are held in their order, which a real crystal may have lost at 300 K. Another order, even of nearly the same energy, can halve or double a heavy mass.", "Values are capped at 50 mₑ. A heavier mass is only rough, and the interpolation's noise can make it far too light.", "In reality an actinide's 5f bands are much changed by spin–orbit coupling and by correlation, which are left out, so the figures for any edge that is made of them are only a rough guide.", "The remaining notes are on the crystal's structure and ground state.", "A partly filled 5f shell has several states in r²SCAN, and a calculation can end in one that is up to 0.1 eV per atom above the lowest, with another gap and another ranking of the magnetic orders.", "r²SCAN puts the filled 5f levels of plutonium too high and the empty ones too low, so the real gap may be much wider than r²SCAN's, as it was by 1.5 to 2 eV in our tests of three dioxides.", "With spin–orbit coupling a gap in r²SCAN is usually too narrow, so it needn't be nearer the real one than the gap without.", "r²SCAN can choose the wrong magnetic order, or give one to a crystal that really has none."], "caution": "Some of these results are doubtful; see the notes after them.", "values": {"electron_mass_mₑ": 9.9, "electron_masses_by_direction_mₑ": {"in the ab plane": 6.7, "along c": "over 50"}, "electron_density_of_states_mass_mₑ": 14, "effective_density_of_conduction_states_at_300_K_per_cm3": 1.3e+21, "distance_to_the_next_conduction_band_of_its_spin_eV": 0.0, "hole_mass_mₑ": 43, "hole_masses_by_direction_mₑ": {"in the ab plane": 28, "along c": "over 50"}, "hole_density_of_states_mass_mₑ": 30, "effective_density_of_valence_states_at_300_K_per_cm3": 4.1e+21, "distance_to_the_next_valence_band_of_its_spin_eV": 0.0}, "structure": {"cell": {"a": 5.093, "c": 9.94}, "sites": [["K", "2a", 0, 0, 0], ["Pu", "2c", "1/3", "2/3", 0.25], ["C", "2d", "1/3", "2/3", 0.75], ["O", "4f", "1/3", "2/3", 0.0692], ["O", "6h", 0.8122, 0.6244, 0.25]], "relaxed_in": "r²SCAN", "starting_structure": "a measured one from the Crystallography Open Database"}, "ground_state": {"method": "r²SCAN", "program": "dft", "energy_above_hull_meV_per_atom": 0, "magnetic_order": "antiferromagnetic"}, "notes_on_the_results": {"notes": ["Electrons: 6.67 mₑ in the ab plane and over 680 along c, with a harmonic mean of 9.95. Their density-of-states mass, with all bands and valleys, is 13.9 mₑ. Two bands of one spin meet at the edge.", "Holes: 28.4 mₑ in the ab plane and 22000 along c, with a harmonic mean of 42.5. Their density-of-states mass, with all bands and valleys, is 30.0 mₑ. Two bands of one spin meet at the edge.", "The gap of these bands, 2.12 eV, is well under HSE06's, 4.54, so their edges may be other states than the real ones, or have other shapes.", "The magnetic cell is twice as large as the crystal's primitive cell. That folds the bands, so the next band can be the same one, brought from another wavevector.", "The remaining notes are on the crystal's structure and ground state.", "The ground state's moments on plutonium are the spins alone, without the orbital moments that spin–orbit coupling brings. The real moments on plutonium, and their order, may be quite different, or they may vanish."], "on_the_method": {"known_error": "We have no test on magnets or on bands as narrow as its electrons' and holes', whose masses depend strongly on the functional, and whose real carriers often hop as small polarons."}}, "run_times": {"this_property": ["r²SCAN single point with band energies, 4 runs (32 atoms, 128 k-points, spin-polarised): from 49 s (bands at 35 k-points) to 3.0 min (bands at 320 k-points) on 16 vCPUs (AMD EPYC), summing to 7.8 min.", "BoltzTraP2, band interpolation and Boltzmann transport (32 atoms, 24 bands, 88 irreducible k-points): 6 s on 4 vCPUs (Intel Xeon).", "Together these used 2.1 vCPU-hours."]}}